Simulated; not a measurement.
{"formula": "BaH2S8", "space_group": "P-1", "property": "band gap", "method": {"name": "HSE06, without phonons or spin–orbit coupling, but for the values that name the coupling", "program": "dft", "known_error": "In our tests on 150 semiconductors to which it gave 1 to 4 eV, HSE06 missed the measured gap by 0.3 eV on average, and was up to about 1 eV too narrow in ionic ones."}, "notes": ["HSE06's band edges were sought on its k-mesh, at points where the ground state's bands lie at or near their edges, and where its own levels pointed to a narrower gap. So a place that symmetry doesn't fix is usually taken from those bands, and is only rough.", "Coordinates of k are in the reciprocal axes of the conventional cell."], "values": {"band_gap_eV": 2.96, "gap_type": "indirect", "valence_top_at": "near k = (0.25, 0.29, 0.38)", "conduction_bottom_at": "near k = (−0.03, 0.16, 0.41)", "least_direct_gap_eV": 3.15, "least_direct_gap_at": "near k = (0.11, 0.17, 0.3)", "band_gap_with_spin_orbit_eV": 2.95}, "structure": {"cell": {"a": 4.609, "b": 5.242, "c": 10.997, "alpha": 84.07, "beta": 80.76, "gamma": 74.1}, "sites": [["Ba", "1a", 0, 0, 0], ["H", "2i", 0.061, 0.9076, 0.6952], ["S", "2i", 0.163, 0.1583, 0.3506], ["S", "2i", 0.2424, 0.3253, 0.7429], ["S", "2i", 0.3988, 0.7729, 0.3963], ["S", "2i", 0.3969, 0.4011, 0.8985]], "relaxed_in": "r²SCAN+rVV10", "starting_structure": "a calculated one from the Alexandria database"}, "ground_state": {"method": "r²SCAN+rVV10", "program": "dft", "energy_above_hull_meV_per_atom": 76, "band_gap_eV": 2.17, "magnetic_order": "none"}, "notes_on_the_results": {"notes": ["The gap with spin–orbit coupling is HSE06's, less the 0.01 eV that the coupling takes from the gap in r²SCAN on this structure."]}, "run_times": {"this_property": ["HSE06 single point with band energies (11 atoms, 40 k-points, bands at 6 k-points): 15 s on 16 vCPUs (Intel Xeon).", "r²SCAN single point (11 atoms, 40 k-points): 7 s on 4 vCPUs (Intel Xeon).", "r²SCAN single point (11 atoms, 160 k-points): 16 s on 16 vCPUs (Intel Xeon).", "r²SCAN single point with band energies (11 atoms, 40 k-points, bands at 159 k-points): 9 s on 16 vCPUs (Intel Xeon).", "r²SCAN single point with band energies, 2 runs (11 atoms, 40 k-points, bands at 45 k-points): 14 to 17 s each on 4 vCPUs (Intel Xeon).", "r²SCAN+SOC single point with band energies (11 atoms, 40 k-points, with a search for the band edges over many further k-points): 15 s on 16 vCPUs (Intel Xeon).", "Together these used 17 vCPU-minutes.", "Of these, the runs added for a study of the band edges with spin–orbit coupling (methods run: r²SCAN, r²SCAN+SOC) used 13 vCPU-minutes.", "A calculation may also rest on runs that weren't added for it."]}}